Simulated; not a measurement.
{"formula": "Mn3O2F4", "space_group": "C2", "property": "a calculation that gave no result", "of": {"calculation": "magnetocrystalline anisotropy", "settings": {"functional": "r2SCAN", "self-consistent": false}}, "method": {"name": "magnetocrystalline anisotropy, for the crystal as relaxed in r²SCAN+U (U = 1.7 eV on Mn)", "program": "dft"}, "notes": ["The remaining notes are on the crystal's structure and ground state.", "In our tests on five chlorides and bromides, the gap in r²SCAN with a U was up to 1.5 eV too narrow. We have tested no fluoride, whose gap may be several eV too narrow.", "r²SCAN+U can choose the wrong magnetic order, or give one to a crystal that really has none."], "structure": {"cell": {"a": 6.579, "b": 6.572, "c": 9.642, "beta": 91.41}, "sites": [["Mn", "2a", 0, 0.0016, 0], ["Mn", "2b", 0, 0.5, 0.5], ["Mn", "4c", 0.0061, 0.9645, 0.6756], ["Mn", "4c", 0.03, 0.5034, 0.1742], ["O", "4c", 0.0135, 0.6783, 0.329], ["O", "4c", 0.1823, 0.9879, 0.8323], ["F", "2a", 0, 0.3159, 0], ["F", "2a", 0, 0.6953, 0], ["F", "4c", 0.0075, 0.265, 0.3398], ["F", "4c", 0.1875, 0.9677, 0.4863], ["F", "4c", 0.2277, 0.9922, 0.1638]], "relaxed_in": "r²SCAN+U (U = 1.7 eV on Mn)", "starting_structure": "a calculated one from the Materials Project"}, "ground_state": {"method": "r²SCAN+U", "program": "dft", "energy_above_hull_meV_per_atom": 39, "magnetic_order": "ferromagnetic"}, "notes_on_the_results": {"notes": ["The anisotropy is not settled, since the spins' response to spin–orbit coupling comes out unstable. An unstable response may be the method's fault, or the calculated collinear order may be no minimum.", "The remaining notes are on the crystal's structure and ground state.", "Another structure of this formula, one from the Materials Project in space group P4_2/mnm, lies 9 meV per atom below the crystal."]}, "run_times": {"this_calculation": ["r²SCAN single point with force-theorem magnetic anisotropy, stopped by an error, 3 runs (18 atoms, 64 k-points, spin-polarised): 54 to 82 s each on 16 vCPUs (AMD EPYC), summing to 3.2 min."]}}